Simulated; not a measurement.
{"series": "Core levels after adsorption of compounds of Ru on bare Cu(111)", "what_changes": "the ligands", "about": "These values are gathered from the members' own records, and the series may have further members that aren't given here. A pair of members is compared in the methods that have both. The methods disagree on it if two put it in opposite orders, each by more than any stated margin, and it's otherwise too close to tell if one is within that margin. Signs are counted likewise. A percentage is null where the mean size is within the margin. Agreement between methods doesn't show that they're right.", "quantities": [{"quantity": "Ru 3d5/2 binding energy from the Fermi level, in eV", "methods_and_checks": ["Plane-wave PAW DFT in VASP 6.6.1, as the difference of total energies with and without a core hole, corrected on a surface for the hole's periodic images. Each functional takes the same structure, which r²SCAN+rVV10 in our DFT code relaxed, mostly from a learned potential's proposal. Each element's binding energies are tied to one measured line, so the functionals' agreement on their size shows little, and it's their changes between members that test them. The runs have a frozen core, and on our test molecules r²SCAN's 2p shifts of Al, Si, P and S were on average 6 to 7% larger than all-electron PySCF's, by up to 0.6 eV, and some metals' were off by as large a share or more. A small shift whose initial- and final-state parts nearly cancel can be off by a larger one. A member with unlike atoms of an element gives the sort that its note names. Unless the quantity names an element, that atom can be of another element from one member to the next, as the one that binds comes first. Outside metals each face has its own zero, its vacuum level, so a change of binding energy between faces includes that of their potentials, and spectra wouldn't show it as it stands. Members can differ in their site and coverage, and their own records have the known errors."], "members": [{"member": "RuO4", "note": "3d5/2 of Ru in RuO4, bonded to 4 O, and to Cu of the surface; its sort is unchecked against measurements", "r²SCAN": 281.62, "RPBE": 281.43, "PBEsol": 281.39}, {"member": "Ru(chd)(CO)3", "note": "3d5/2 of Ru in Ru(chd)(CO)3, bonded to 5 C, and to 2 Cu of the surface; its own record has a doubt; its sort is unchecked against measurements", "r²SCAN": 280.33, "RPBE": 280.31, "PBEsol": 280.25}, {"member": "RuCpEt(CO)2", "note": "3d5/2 of Ru in RuCpEt(CO)2, bonded to 8 C, and to Cu of the surface; its sort is unchecked against measurements", "r²SCAN": 280.74, "RPBE": 280.68, "PBEsol": 280.63}], "agreement": {"margin": 0.1, "all methods": {"on_each_member's_sign": {"agree": 3, "disagree": 0}, "on_each_pair's_order": {"agree": 3, "disagree": 0}}, "RPBE against r²SCAN": {"on_each_member's_sign": {"agree": 3, "disagree": 0}, "on_each_pair's_order": {"agree": 3, "disagree": 0}, "mean_difference": -0.09, "mean_absolute_difference_as_percent_of_the_mean_size": 0.0, "mean_absolute_difference_in_changes_between_members_as_percent_of_their_mean_size": 13.2}, "PBEsol against r²SCAN": {"on_each_member's_sign": {"agree": 3, "disagree": 0}, "on_each_pair's_order": {"agree": 3, "disagree": 0}, "mean_difference": -0.14, "mean_absolute_difference_as_percent_of_the_mean_size": 0.0, "mean_absolute_difference_in_changes_between_members_as_percent_of_their_mean_size": 11.6}}}, {"quantity": "shift of the named atom's line from the free molecule's, in eV", "methods_and_checks": ["Plane-wave PAW DFT in VASP 6.6.1, as the difference of total energies with and without a core hole, corrected on a surface for the hole's periodic images. Each functional takes the same structure, which r²SCAN+rVV10 in our DFT code relaxed, mostly from a learned potential's proposal. Each element's binding energies are tied to one measured line, so the functionals' agreement on their size shows little, and it's their changes between members that test them. The runs have a frozen core, and on our test molecules r²SCAN's 2p shifts of Al, Si, P and S were on average 6 to 7% larger than all-electron PySCF's, by up to 0.6 eV, and some metals' were off by as large a share or more. A small shift whose initial- and final-state parts nearly cancel can be off by a larger one. A member with unlike atoms of an element gives the sort that its note names. Unless the quantity names an element, that atom can be of another element from one member to the next, as the one that binds comes first. Outside metals each face has its own zero, its vacuum level, so a change of binding energy between faces includes that of their potentials, and spectra wouldn't show it as it stands. Members can differ in their site and coverage, and their own records have the known errors."], "members": [{"member": "RuO4", "note": "3d5/2 of Ru in RuO4, bonded to 4 O, and to Cu of the surface; counted from free RuO4's Ru bonded to 4 O; its sort is unchecked against measurements", "r²SCAN": -9.18, "RPBE": -8.84, "PBEsol": -8.53}, {"member": "Ru(chd)(CO)3", "note": "3d5/2 of Ru in Ru(chd)(CO)3, bonded to 5 C, and to 2 Cu of the surface; counted from free Ru(chd)(CO)3's Ru bonded to 7 C; its own record has a doubt; its sort is unchecked against measurements", "r²SCAN": -2.23, "RPBE": -2.3, "PBEsol": -2.06}, {"member": "RuCpEt(CO)2", "note": "3d5/2 of Ru in RuCpEt(CO)2, bonded to 8 C, and to Cu of the surface; counted from free RuCpEt(CO)2's Ru bonded to 8 C; its sort is unchecked against measurements", "r²SCAN": -1.69, "RPBE": -1.78, "PBEsol": -1.53}], "agreement": {"margin": 0.1, "all methods": {"on_each_member's_sign": {"agree": 3, "disagree": 0}, "on_each_pair's_order": {"agree": 3, "disagree": 0}}, "RPBE against r²SCAN": {"on_each_member's_sign": {"agree": 3, "disagree": 0}, "on_each_pair's_order": {"agree": 3, "disagree": 0}, "mean_difference": 0.06, "mean_absolute_difference_as_percent_of_the_mean_size": 3.8, "mean_absolute_difference_in_changes_between_members_as_percent_of_their_mean_size": 5.7}, "PBEsol against r²SCAN": {"on_each_member's_sign": {"agree": 3, "disagree": 0}, "on_each_pair's_order": {"agree": 3, "disagree": 0}, "mean_difference": 0.327, "mean_absolute_difference_as_percent_of_the_mean_size": 7.5, "mean_absolute_difference_in_changes_between_members_as_percent_of_their_mean_size": 6.5}}}, {"quantity": "O 1s binding energy from the Fermi level, in eV", "methods_and_checks": ["Plane-wave PAW DFT in VASP 6.6.1, as the difference of total energies with and without a core hole, corrected on a surface for the hole's periodic images. Each functional takes the same structure, which r²SCAN+rVV10 in our DFT code relaxed, mostly from a learned potential's proposal. Each element's binding energies are tied to one measured line, so the functionals' agreement on their size shows little, and it's their changes between members that test them. The runs have a frozen core, and on our test molecules r²SCAN's 2p shifts of Al, Si, P and S were on average 6 to 7% larger than all-electron PySCF's, by up to 0.6 eV, and some metals' were off by as large a share or more. A small shift whose initial- and final-state parts nearly cancel can be off by a larger one. A member with unlike atoms of an element gives the sort that its note names. Unless the quantity names an element, that atom can be of another element from one member to the next, as the one that binds comes first. Outside metals each face has its own zero, its vacuum level, so a change of binding energy between faces includes that of their potentials, and spectra wouldn't show it as it stands. Members can differ in their site and coverage, and their own records have the known errors."], "members": [{"member": "RuO4", "note": "1s of O in RuO4, bonded to Ru, and to 3 Cu of the surface; its sort is unchecked against measurements", "r²SCAN": 529.66, "RPBE": 529.79, "PBEsol": 530.04}, {"member": "Ru(chd)(CO)3", "note": "1s of O in Ru(chd)(CO)3, bonded to C; its own record has a doubt; its sort is unchecked against measurements", "r²SCAN": 531.93, "RPBE": 531.89, "PBEsol": 531.97}, {"member": "RuCpEt(CO)2", "note": "1s of O in RuCpEt(CO)2, bonded to C; its sort is unchecked against measurements", "r²SCAN": 531.71, "RPBE": 531.65, "PBEsol": 531.75}], "agreement": {"margin": 0.1, "all methods": {"on_each_member's_sign": {"agree": 3, "disagree": 0}, "on_each_pair's_order": {"agree": 3, "disagree": 0}}, "RPBE against r²SCAN": {"on_each_member's_sign": {"agree": 3, "disagree": 0}, "on_each_pair's_order": {"agree": 3, "disagree": 0}, "mean_difference": 0.01, "mean_absolute_difference_as_percent_of_the_mean_size": 0.0, "mean_absolute_difference_in_changes_between_members_as_percent_of_their_mean_size": 8.4}, "PBEsol against r²SCAN": {"on_each_member's_sign": {"agree": 3, "disagree": 0}, "on_each_pair's_order": {"agree": 3, "disagree": 0}, "mean_difference": 0.153, "mean_absolute_difference_as_percent_of_the_mean_size": 0.0, "mean_absolute_difference_in_changes_between_members_as_percent_of_their_mean_size": 15.0}}}, {"quantity": "shift from the substrate's own line, of a surface atom that the species has changed, in eV", "methods_and_checks": ["Plane-wave PAW DFT in VASP 6.6.1, as the difference of total energies with and without a core hole, corrected on a surface for the hole's periodic images. Each functional takes the same structure, which r²SCAN+rVV10 in our DFT code relaxed, mostly from a learned potential's proposal. Each element's binding energies are tied to one measured line, so the functionals' agreement on their size shows little, and it's their changes between members that test them. The runs have a frozen core, and on our test molecules r²SCAN's 2p shifts of Al, Si, P and S were on average 6 to 7% larger than all-electron PySCF's, by up to 0.6 eV, and some metals' were off by as large a share or more. A small shift whose initial- and final-state parts nearly cancel can be off by a larger one. A member with unlike atoms of an element gives the sort that its note names. Unless the quantity names an element, that atom can be of another element from one member to the next, as the one that binds comes first. Outside metals each face has its own zero, its vacuum level, so a change of binding energy between faces includes that of their potentials, and spectra wouldn't show it as it stands. Members can differ in their site and coverage, and their own records have the known errors."], "members": [{"member": "RuO4", "note": "2p3/2 of surface Cu bonded to 9 Cu, and to O of the species; its sort is unchecked against measurements", "r²SCAN": -0.4, "RPBE": -0.39, "PBEsol": -0.38}, {"member": "Ru(chd)(CO)3", "note": "2p3/2 of surface Cu bonded to 9 Cu, and to C of the species; its own record has a doubt; its sort is unchecked against measurements", "r²SCAN": 0.09, "RPBE": 0.08, "PBEsol": 0.08}, {"member": "RuCpEt(CO)2", "note": "2p3/2 of surface Cu bonded to 9 Cu, and to C of the species; its sort is unchecked against measurements", "r²SCAN": 0.45, "RPBE": 0.42, "PBEsol": 0.42}], "agreement": {"margin": 0.1, "all methods": {"on_each_member's_sign": {"agree": 2, "disagree": 0, "too_close_to_tell": 1}, "on_each_pair's_order": {"agree": 3, "disagree": 0}}, "RPBE against r²SCAN": {"on_each_member's_sign": {"agree": 2, "disagree": 0, "too_close_to_tell": 1}, "on_each_pair's_order": {"agree": 3, "disagree": 0}, "mean_difference": -0.01, "mean_absolute_difference_as_percent_of_the_mean_size": 5.3, "mean_absolute_difference_in_changes_between_members_as_percent_of_their_mean_size": 4.7}, "PBEsol against r²SCAN": {"on_each_member's_sign": {"agree": 2, "disagree": 0, "too_close_to_tell": 1}, "on_each_pair's_order": {"agree": 3, "disagree": 0}, "mean_difference": -0.00667, "mean_absolute_difference_as_percent_of_the_mean_size": 6.4, "mean_absolute_difference_in_changes_between_members_as_percent_of_their_mean_size": 5.9}}}, {"quantity": "C 1s binding energy from the Fermi level, in eV", "methods_and_checks": ["Plane-wave PAW DFT in VASP 6.6.1, as the difference of total energies with and without a core hole, corrected on a surface for the hole's periodic images. Each functional takes the same structure, which r²SCAN+rVV10 in our DFT code relaxed, mostly from a learned potential's proposal. Each element's binding energies are tied to one measured line, so the functionals' agreement on their size shows little, and it's their changes between members that test them. The runs have a frozen core, and on our test molecules r²SCAN's 2p shifts of Al, Si, P and S were on average 6 to 7% larger than all-electron PySCF's, by up to 0.6 eV, and some metals' were off by as large a share or more. A small shift whose initial- and final-state parts nearly cancel can be off by a larger one. A member with unlike atoms of an element gives the sort that its note names. Unless the quantity names an element, that atom can be of another element from one member to the next, as the one that binds comes first. Outside metals each face has its own zero, its vacuum level, so a change of binding energy between faces includes that of their potentials, and spectra wouldn't show it as it stands. Members can differ in their site and coverage, and their own records have the known errors."], "members": [{"member": "Ru(chd)(CO)3", "note": "1s of C in Ru(chd)(CO)3, bonded to O and Ru, and to Cu of the surface; its own record has a doubt; its sort is unchecked against measurements", "r²SCAN": 285.93, "RPBE": 285.81, "PBEsol": 286.03}, {"member": "RuCpEt(CO)2", "note": "1s of C in RuCpEt(CO)2, bonded to O and Ru, and to Cu of the surface; its sort is unchecked against measurements", "r²SCAN": 285.94, "RPBE": 285.83, "PBEsol": 286.06}], "agreement": {"margin": 0.1, "all methods": {"on_each_member's_sign": {"agree": 2, "disagree": 0}, "on_each_pair's_order": {"agree": 0, "disagree": 0, "too_close_to_tell": 1}}, "RPBE against r²SCAN": {"on_each_member's_sign": {"agree": 2, "disagree": 0}, "on_each_pair's_order": {"agree": 0, "disagree": 0, "too_close_to_tell": 1}, "mean_difference": -0.115, "mean_absolute_difference_as_percent_of_the_mean_size": 0.0, "mean_absolute_difference_in_changes_between_members_as_percent_of_their_mean_size": null}, "PBEsol against r²SCAN": {"on_each_member's_sign": {"agree": 2, "disagree": 0}, "on_each_pair's_order": {"agree": 0, "disagree": 0, "too_close_to_tell": 1}, "mean_difference": 0.11, "mean_absolute_difference_as_percent_of_the_mean_size": 0.0, "mean_absolute_difference_in_changes_between_members_as_percent_of_their_mean_size": null}}}]}